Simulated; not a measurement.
{"formula": "Ba6PdAu2", "space_group": "P2_1/c", "property": "orbital make-up of the electronic states", "method": {"name": "r²SCAN, with Löwdin's projections of the states", "program": "our DFT code", "known_error": "In our tests on 61 crystals, our DFT code and VASP agreed within 0.05 eV on a centre and 1 point on a share nine times in ten, but another choice of orbitals often changes a share by 10 to 60% of itself, and typically moves a centre by 0.1 eV, or by 0.3 for an early metal's d and 0.7 for a metal's p."}, "notes": ["Our DFT code projects the states on free atoms' orbitals, made orthogonal by Löwdin's method, and our own script averages over energy, so counts and shares are approximate.", "A shell's centre is the mean energy of the middle 80% of its filled states, over all its element's atoms, and its marks are the means around their 10% and 90% points. Its count includes its share of the bonds, so a formally empty shell has one too.", "Energies are from the Fermi level, and states are counted down to −12 eV, or −17 for Ba 5p. A shell may have gaps between its marks, so its centre is a mean and needn't be a level. Weight in a distant band can pull a mark far out, and the centre too.", "Densities of states are of both spins, and are converged to about 5%, except beside narrow peaks and in dips. Those at the Fermi level are averaged over about 0.1 eV, so beside a steep edge they take in its tail.", "The rest of the states lies in shells that aren't named, such as most elements' outer s, or in no orbital, as between the atoms. Most metals' empty p shells aren't projected on, so their neighbours' counts and shares take in part of that weight.", "The empty d shell of Ba is projected on for the shares, and not for the counts.", "The d shell of Ba is wide enough to take in part of the neighbours' states, so its weight at the Fermi level can be too high.", "These states are calculated without spin–orbit coupling, which would split Au 5d and Ba 5p."], "caution": "The crystal's structure or ground state is in some doubt; see the notes after the results.", "structure": {"cell": {"a": 7.949, "b": 8.447, "c": 13.628, "beta": 118.82}, "sites": [["Ba", "4e", 0.0666, 0.0669, 0.2383], ["Ba", "4e", 0.2645, 0.6876, 0.0901], ["Ba", "4e", 0.3781, 0.1815, 0.063], ["Pd", "2a", 0, 0, 0], ["Au", "4e", 0.3305, 0.1079, 0.7827]], "relaxed_in": "r²SCAN", "starting_structure": "a calculated one from the Open Quantum Materials Database"}, "values": {"filled_shells": {"Ba 5p": {"electrons_per_atom": 6.0, "centre_eV": -14.5, "lower_mark_eV": -14.7, "upper_mark_eV": -14.3}, "Pd 4d": {"electrons_per_atom": 9.7, "centre_eV": -3.13, "lower_mark_eV": -3.2, "upper_mark_eV": -3.0}, "Au 5d": {"electrons_per_atom": 9.9, "centre_eV": -4.63, "lower_mark_eV": -4.7, "upper_mark_eV": -4.5}}, "states_at_the_fermi_level_per_eV_per_atom": 0.83, "mean_states_per_eV_per_atom_in_ranges_from_the_fermi_level": {"−1.5 to 0 eV": 0.59, "−0.3 to 0 eV": 0.66, "0 to 0.3 eV": 0.97, "0 to 1.5 eV": 1.39}, "shares_at_the_fermi_level_percent": {"Ba 5d": 72, "Au 5d": 1, "Pd 4d": 1, "the rest": 26}, "states_at_the_fermi_level_per_eV_per_atom_of_its_element": {"Ba 5d": 0.91, "Pd 4d": 0.055, "Au 5d": 0.03}}, "ground_state": {"method": "r²SCAN", "program": "our DFT code", "energy_above_hull_meV_per_atom": 16, "magnetic_order": "none"}, "notes_on_the_results": {"notes": ["Within 1.5 eV of the Fermi level the density of states, per eV and atom and averaged over about 0.1 eV, is highest (1.85) at +1.20 eV. Unaveraged, it is under 0.002, as in a gap or a very light band, from about −2.08 to −1.43 eV.", "The remaining notes are on the crystal's structure and ground state.", "The crystal lies 16 meV per atom above another structure of this formula, one from Alexandria in space group Pnnm."]}, "run_times": {"this_property": ["Our DFT code, r²SCAN single point with density of states, 2 runs (18 atoms, 75 k-points, 432-point k-mesh for the density of states): 2.7 min each on 16 vCPUs (AMD EPYC).", "Of these, the runs added for the analysis of the shells (methods run: r²SCAN) used 43 vCPU-minutes.", "Of these, the runs added for the analysis of the Fermi level (methods run: r²SCAN) used 43 vCPU-minutes.", "A calculation may also rest on runs that weren't added for it."]}}